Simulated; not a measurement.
{"formula": "NiCu3", "space_group": "P4/mmm", "property": "relaxed structure and formation energy", "method": {"name": "r²SCAN", "program": "dft", "known_error": "On alloys and other crystals with few anions or none in our tests, it missed measured formation enthalpies by 0.05 eV per atom and volumes by 1.5% on average. Its competing phases and elements may have used one too. Put on one zero, their energies agreed within 0.13 meV per atom in nine of ten, but about one magnetic run in fifty ended in another state."}, "notes": ["A learned potential took the relaxation's first steps, and DFT finished it. No distortion of lower symmetry was looked for, except any that an order of spins or orbitals brings, so the crystal may be unstable against one.", "The hull is built from a list of measured and predicted phases of these elements, in the same method. Most of those were relaxed by a learned potential and then loosely by DFT, which in a few left the potential's cell as it was.", "In our tests the cohesive energies of 22 transition metals missed by 0.4 eV per atom on average, and a compound carries its elements' errors in proportion.", "The states at the Fermi level are averaged over about 0.1 eV.", "A label such as Cu1 counts that element's sites, in the structure's order.", "The formation energy is relative to ferromagnetic fcc Ni and fcc Cu."], "values": {"formation_energy_eV_per_atom": 0.029, "energy_above_hull_meV_per_atom": 29, "cohesive_energy_eV_per_atom": 4.05, "band_gap_eV": 0.0, "states_at_fermi_level_per_eV_per_atom": 0.5, "unenhanced_sommerfeld_coefficient_mJ_per_K2_per_mol_of_atoms": 1.18, "density_g_per_cm3": 9.3, "volume_Å3_per_atom": 11.13, "magnetic_order": "none", "dimensions_of_bonding": 3, "is_polar": false, "nearest_neighbours_Å": {"Ni–Cu": 2.48, "Cu–Cu": 2.51}, "neighbours": {"Ni": "8 Cu at 2.48 Å and 4 Ni at 2.51 Å [cuboctahedron]", "Cu1": "12 Cu (4 at 2.51 and 8 at 2.53 Å) [cuboctahedron]", "Cu2": "4 Ni at 2.48 Å and 8 Cu (4 at 2.51 and 4 at 2.53 Å) [cuboctahedron]"}, "lowest_mixture_of_other_formulas": [{"formula": "Cu", "share_of_atoms": 0.75}, {"formula": "Ni", "share_of_atoms": 0.25}], "energy_above_that_mixture_meV_per_atom": 29}, "measured": ["Measured on Cu0.75Ni0.25 (alloy, Fm-3m): band gap 0 eV (metallic, no gap)."], "structure": {"cell": {"a": 2.509, "c": 7.075}, "sites": [["Ni", "1a", 0, 0, 0], ["Cu", "1b", 0, 0, 0.5], ["Cu", "2h", 0.5, 0.5, 0.2452]], "relaxed_in": "r²SCAN", "before_relaxation": {"source": "a calculated one from the Alexandria database", "space_group": "P4/mmm", "cell": {"a": 2.555, "c": 7.097}, "sites": [["Ni", "1a", 0, 0, 0], ["Cu", "1b", 0, 0, 0.5], ["Cu", "2h", 0.5, 0.5, 0.2448]]}}, "notes_on_the_results": {"notes": ["Another structure of this formula, one built by analogy in space group Pm-3m, lies 3 meV per atom above the crystal, which counts as a tie, and has nearly the same volume.", "No lower state came from starting with parallel or opposed spins. The first, coarse run had moments, which died in the relaxation."]}, "run_times": {"relaxation_and_ground_state": ["The learned potential PET-OMat, first guess at the structure, which DFT may not use (4 atoms): 13 s on 4 vCPUs (Intel Xeon).", "r²SCAN single point, 12 runs: from 5 s (4 atoms, 196 k-points, spin-polarised) to 17 s (8 atoms, 392 k-points, spin-polarised, light settings) on 4 vCPUs (AMD EPYC), summing to 1.8 min.", "r²SCAN relaxation, 2 runs (4 atoms, 864 k-points, spin-polarised, 7 steps): 18 s each on 4 vCPUs (AMD EPYC).", "r²SCAN relaxation (4 atoms, 4,732 k-points, 8 steps): 15 s on 16 vCPUs (AMD EPYC).", "r²SCAN single point with band energies (4 atoms, 968 k-points, bands at 433 k-points): 12 s on 4 vCPUs (AMD EPYC).", "Together these used 15 vCPU-minutes."]}}